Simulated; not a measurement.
{"material": "amorphous Sb₂₈Ge₂₁Si₆Te₄₅", "family": "selector and phase-change alloys", "design": {"base": "Te", "second": "Ge", "second_percent": 21, "third": "Sb", "third_percent": 28, "fourth": "Si", "fourth_percent": 6}, "nominal_atomic_percent": {"Ge": 21.0, "Sb": 28.0, "Si": 6.0, "Te": 45.0}, "method": "One cell of this glass, which learned potentials quenched from the melt and DFT then relaxed. One cell's values scatter about the glass's. The melts were cooled under a load, which was chosen to bring six trial glasses near their measured densities. So fast a quench leaves more disorder than a real glass has, and the composition may really crystallise or unmix. VASP then calculated the cells in r²SCAN+rVV10 at one k-point, without spin. A cell counts as relaxed if no force is over 0.15 eV/Å. A learned potential proposes how the ions follow a strain or a field, and directions in which it slides are pinned. That can leave one cell's modulus a fifth too high. The moduli are Voigt's averages, an upper bound. Neighbours are counted within 0.4 Å of the sum of their covalent radii but not across four-membered rings, and their means are over the atoms. The mean bond length averages each kind of bond's median. The formation energy is from the elements' crystals and molecules, whose runs had their own cutoff and k-meshes, with no correction. The electrons' responses are plain r²SCAN's. The spectrum is of independent electrons on a finer mesh, with the empty bands raised by HSE06's shift. Tauc's line is fitted where α is 100,000 to 400,000 per cm. The index is at 1550 nm, from that spectrum alone. The index leaves out the defects' absorption, below the Tauc gap or under 0.25 eV in r²SCAN. A nearly gapless cell's index can be a fifth from the others'.", "check_against_measurements": {"summary": "Against measurements on chalcogenide films and glasses, this method's mean error, and its root-mean-square error in a change, were: density 3% low and 4% (32 cases, and 1 with no value); Young's modulus 14% low and 20% (32 cases); index 7% high and 11% (18 cases); dielectric constant κ 4% high and 24% (8 cases, and 2 with no value); Tauc gap 22% low and 29% (27 cases). Over amorphous materials of all sorts, they were 1% high and 2% for 50 bond lengths, and 1% high and 13% for 53 coordination numbers. Between like materials the Tauc gap did no better than predicting no change. There were too few cases to judge dielectric constant κ. No formation energy or thermal conductivity was compared.", "properties": {"density": {"bar": "met", "least_change_taken_as_resolved": "10%"}, "Young's modulus": {"bar": "missed, with an error in a change of 20%, against a bar of 13% and 44% for predicting no change", "least_change_taken_as_resolved": "22%"}, "refractive index": {"bar": "missed, with an error in a change of 11%, against a bar of 3.5% and 22% for predicting no change", "least_change_taken_as_resolved": "13%"}, "mean bond length": {"bar": "missed, with an error in a change of 2.7% among films, against a bar of 2% and 22% for predicting no change", "least_change_taken_as_resolved": "4%"}, "mean coordination number": {"bar": "missed, with an error in a change of 13% (15% among films), against a bar of 10% and 69% for predicting no change", "least_change_taken_as_resolved": "17%"}}, "failed": {"Tauc gap, between like materials": "an error in a change of 29%, against a bar of 9% and 24% for predicting no change"}}, "atoms_in_the_cell": {"Ge": 21, "Sb": 28, "Si": 6, "Te": 45}, "density_g_per_cm3": 5.636, "youngs_modulus_gpa": 28.97, "mean_coordination": 2.9, "mean_bond_length_angstrom": 2.738, "formation_energy_ev_per_atom": 0.053, "bulk_modulus_gpa": 21.767, "shear_modulus_gpa": 11.333, "failures": [], "structure_from_the_learned_potential": {"cubic_cell_side_angstrom": 14.673, "positions_angstrom": {"Ge": [[5.756, 13.798, 0.98], [7.217, 2.854, 14.056], [11.702, 11.477, 4.384], [0.72, 9.018, 5.326], [6.156, 12.282, 9.245], [3.565, 1.317, 3.44], [1.13, 13.128, 12.458], [8.454, 11.99, 6.768], [1.598, 2.323, 2.301], [3.101, 4.134, 5.595], [14.671, 0.836, 1.197], [1.0, 0.301, 9.312], [12.224, 0.512, 6.138], [10.463, 6.654, 13.179], [12.317, 3.603, 8.645], [11.863, 11.379, 13.113], [9.059, 3.575, 10.686], [3.011, 7.358, 10.746], [5.956, 0.443, 5.877], [12.706, 7.488, 12.106], [13.992, 10.655, 14.161]], "Sb": [[6.432, 9.442, 0.4], [4.608, 5.301, 11.463], [12.619, 6.377, 3.904], [6.955, 4.167, 5.944], [7.59, 6.303, 4.084], [1.729, 4.721, 7.93], [12.524, 12.373, 8.839], [13.519, 2.155, 13.878], [9.72, 9.582, 9.703], [4.858, 11.761, 14.146], [3.365, 11.726, 9.413], [10.143, 7.077, 5.279], [7.748, 9.53, 11.912], [1.524, 4.878, 1.576], [14.365, 8.585, 7.759], [9.719, 2.284, 0.095], [9.492, 1.123, 7.436], [12.334, 10.165, 10.831], [0.805, 2.802, 11.737], [6.032, 8.15, 5.681], [1.728, 13.681, 0.372], [9.132, 4.359, 2.06], [2.392, 4.673, 13.301], [9.788, 3.979, 6.617], [6.87, 5.377, 0.373], [8.481, 9.325, 6.667], [0.204, 11.647, 1.739], [0.75, 10.52, 11.914]], "Si": [[5.458, 2.462, 2.591], [3.246, 9.576, 3.401], [8.857, 12.569, 13.995], [5.561, 1.497, 0.46], [13.059, 0.045, 2.846], [9.021, 5.175, 8.799]], "Te": [[3.323, 13.863, 11.217], [7.997, 6.668, 12.237], [6.884, 2.405, 11.523], [4.249, 13.514, 3.129], [9.555, 9.567, 3.901], [1.046, 7.236, 12.464], [9.685, 13.343, 4.974], [6.328, 9.571, 9.225], [3.696, 9.819, 11.624], [2.815, 7.402, 8.144], [11.74, 1.945, 3.846], [4.853, 4.878, 2.417], [13.512, 4.551, 0.651], [4.583, 7.581, 14.235], [2.504, 7.336, 4.345], [13.813, 14.38, 11.229], [5.745, 9.951, 3.349], [10.816, 6.802, 9.419], [13.804, 4.747, 10.585], [13.259, 8.263, 14.669], [6.716, 6.027, 8.36], [5.847, 12.372, 6.557], [3.43, 1.806, 13.87], [13.496, 9.051, 3.498], [10.373, 6.774, 1.158], [11.801, 12.845, 1.77], [14.168, 1.985, 7.571], [0.663, 12.432, 8.14], [10.753, 1.657, 9.95], [3.271, 1.379, 6.031], [11.976, 10.169, 7.062], [13.656, 6.084, 6.628], [6.915, 12.8, 12.41], [3.625, 3.4, 9.578], [9.811, 10.202, 14.312], [10.726, 13.723, 12.748], [9.138, 12.659, 9.204], [8.292, 13.486, 1.592], [0.683, 3.726, 4.363], [2.224, 11.142, 5.088], [7.618, 2.014, 3.767], [14.102, 13.672, 4.908], [6.751, 1.446, 8.222], [2.392, 9.855, 1.07], [10.766, 4.001, 12.722]]}}, "structure_relaxed_by_dft": {"cubic_cell_side_angstrom": 14.729, "positions_angstrom": {"Ge": [[5.778, 13.81, 1.056], [7.292, 2.811, 14.189], [11.677, 11.472, 4.145], [0.632, 8.979, 5.33], [6.174, 12.347, 9.187], [3.567, 1.313, 3.482], [1.036, 13.142, 12.517], [8.448, 11.919, 6.709], [1.651, 2.307, 2.247], [3.089, 4.154, 5.63], [14.718, 0.826, 1.208], [0.985, 0.455, 9.443], [12.336, 0.209, 6.246], [10.472, 6.669, 13.247], [12.404, 3.609, 8.622], [11.931, 11.578, 13.095], [9.111, 3.627, 10.76], [2.999, 7.326, 10.784], [5.999, 0.43, 5.856], [12.714, 7.523, 12.097], [14.048, 10.765, 14.2]], "Sb": [[6.544, 9.476, 0.443], [4.584, 5.225, 11.523], [12.488, 6.385, 3.713], [7.016, 4.257, 6.02], [7.809, 6.404, 4.215], [1.68, 4.77, 7.97], [12.681, 12.399, 8.827], [13.556, 2.085, 13.923], [9.998, 9.645, 9.617], [4.915, 11.795, 14.203], [3.357, 11.902, 9.589], [10.28, 7.574, 5.271], [7.926, 9.591, 11.758], [1.369, 4.888, 1.709], [14.194, 8.473, 7.715], [9.805, 2.266, 0.18], [9.565, 1.279, 7.382], [12.574, 10.245, 10.886], [0.771, 2.842, 11.826], [5.969, 8.178, 5.585], [1.688, 13.687, 0.363], [9.254, 4.366, 2.199], [2.381, 4.66, 13.434], [9.846, 4.107, 6.66], [7.009, 5.317, 0.562], [8.225, 9.243, 7.033], [0.228, 11.654, 1.791], [0.83, 10.493, 11.979]], "Si": [[5.5, 2.438, 2.656], [3.213, 9.502, 3.39], [8.862, 12.679, 14.043], [5.598, 1.465, 0.524], [13.121, 0.056, 2.88], [9.084, 5.262, 8.878]], "Te": [[3.311, 14.001, 11.435], [8.024, 6.773, 12.215], [6.997, 2.352, 11.649], [4.137, 13.532, 3.112], [9.583, 9.751, 3.592], [1.012, 7.257, 12.505], [9.81, 13.391, 5.087], [6.235, 9.596, 9.18], [3.854, 9.767, 11.674], [2.781, 7.429, 8.172], [11.746, 1.815, 4.052], [4.873, 4.849, 2.42], [13.482, 4.476, 0.708], [4.642, 7.734, 14.138], [2.441, 7.274, 4.419], [13.76, 14.409, 11.212], [5.722, 9.981, 3.349], [10.953, 6.833, 9.488], [13.791, 4.785, 10.665], [13.24, 8.36, 14.658], [6.742, 6.029, 8.507], [5.824, 12.411, 6.51], [3.361, 1.826, 14.166], [13.56, 8.996, 3.395], [10.339, 6.872, 1.181], [11.851, 12.969, 1.7], [14.252, 1.932, 7.609], [0.756, 12.622, 8.14], [10.793, 1.712, 9.926], [3.296, 1.368, 6.092], [12.039, 10.213, 6.947], [13.645, 6.033, 6.444], [6.918, 12.92, 12.468], [3.692, 3.452, 9.519], [9.871, 10.311, 14.21], [10.705, 13.92, 12.836], [9.103, 12.661, 9.195], [8.315, 13.414, 1.674], [0.647, 3.638, 4.395], [2.255, 11.047, 5.141], [7.706, 2.075, 3.802], [14.35, 13.745, 4.826], [6.867, 1.407, 8.243], [2.412, 9.894, 1.048], [10.778, 4.012, 12.835]]}}, "run_times": ["melt and quench on a learned NEP in LAMMPS, and an anneal on PET-MAD-S 1.6, 6 runs (100 atoms): 966 to 2,487 s each on 4 vCPUs (AMD EPYC).", "r²SCAN+rVV10 relaxation in VASP, 6 runs (100 atoms): 796 to 1,933 s each on 16 vCPUs (AMD EPYC, Intel Xeon).", "r²SCAN response to a field in VASP, 4 runs (100 atoms): 1,498 to 3,443 s each on 16 vCPUs (AMD EPYC, Intel Xeon).", "r²SCAN+rVV10 force constants in VASP, 4 runs (100 atoms): 756 to 1,443 s each on 16 vCPUs (AMD EPYC).", "r²SCAN+rVV10 elastic constants in VASP, 6 runs (100 atoms): 696 to 1,516 s each on 16 vCPUs (AMD EPYC, Intel Xeon).", "HSE06 levels in VASP, 4 runs (100 atoms): 198 to 275 s each on 16 vCPUs (AMD EPYC, Intel Xeon).", "r²SCAN optical spectrum in VASP, 4 runs (100 atoms): 653 to 797 s each on 16 vCPUs (AMD EPYC)."]}